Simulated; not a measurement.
{"series": "N₂ through openings in graphene", "what_changes": "the opening", "about": "These values are gathered from the members' own records, and the series may have further members that aren't given here. A pair of members is compared in the methods that have both. The methods disagree on it if two put it in opposite orders, each by more than any stated margin, and it's otherwise too close to tell if one is within that margin. Signs are counted likewise. A percentage is null where the mean size is within the margin. Agreement between methods doesn't show that they're right.", "quantities": [{"quantity": "the highest saddle on the lowest way through that was found, over the free gas and the empty sheet (negative where it's no barrier to a molecule that comes from the gas), in eV", "methods_and_checks": ["Plane-wave PAW DFT in VASP 6.6.1, on a neutral, free-standing sheet. r²SCAN+rVV10 (in TaS₂ and NbS₂, rev-vdW-DF2) relaxed the minima and paths, which the learned potential PET-MAD-S 1.6 proposed, and the other functionals are single points at its structures. Energies are static, with no zero-point terms. This kind missed four of its five marks against measurements, in r²SCAN+rVV10, one of them only for want of two rates. The barriers out of bilayer silica's cage for Ar, Kr and Xe are 1% under, 11% over and 22% over those that we infer from release temperatures on Ru (Zhong et al., Adv. Funct. Mater. 29, 1806583), so their rise from Ar to Xe is 57% too steep. Ten wells on graphene are 19% deeper in all than values scaled from graphite's, and neon's twice as deep. Three wells' heights are within 4%. Of twelve measured limits on rates through perfect sheets, ten are met, and for two we have no rate. We found no measured barrier for a known vacancy, boundary or hole, so those are unchecked. The search can miss a lower path or minimum. Eight random cases were searched again, harder and from another seed: seven gave the same within 2 meV, and one a top 16% higher. In cells 1.8 times as large, three cases on graphene and h-BN had tops and wells within 7%. The other functionals are at the main one's lattice constant, so part of their spread is strain. In graphene and h-BN, RPBE gains about 0.8 eV for each Å by which the sheet's bonds lengthen in all, which can be most of a low barrier, and rev-vdW-DF2 a third of that. On the chalcogenides that turns the relaxations' noise into up to 0.01 eV, or all of helium's well. "], "members": [{"member": "no defect", "note": "The gas bonds to the opening on its way, so it may stay there, and block it or react further, instead of passing. The search met a minimum in which the gas has bonded to the sheet, 6.57 eV over the free gas in r²SCAN+rVV10, which includes any change in the sheet's own form.", "r²SCAN+rVV10": 7.74, "HSE06+D3(BJ)": 7.89, "rev-vdW-DF2": 7.26, "RPBE+D3(0)": 7.67}, {"member": "a divacancy", "note": "There is no barrier to give, as no path gave a reliable top. The gas bonds to the opening on its way, so it may stay there, and block it or react further, instead of passing. On the way one of the gas's own bonds stretches to 1.6 Å, and then forms again. The search met a minimum in which the gas has bonded to the sheet, 5.15 eV under the free gas in r²SCAN+rVV10, which includes any change in the sheet's own form."}, {"member": "a divacancy whose 4 rim atoms are replaced by N", "note": "The gas bonds to the opening on its way, so it may stay there, and block it or react further, instead of passing. On the way one of the gas's own bonds stretches to 1.6 Å, and then forms again. The search met a minimum in which the gas has broken, 4.83 eV over the free gas in r²SCAN+rVV10, which includes any change in the sheet's own form.", "r²SCAN+rVV10": 5.29, "HSE06+D3(BJ)": 5.59, "rev-vdW-DF2": 4.76, "RPBE+D3(0)": 5.4}, {"member": "a divacancy whose 4 rim atoms are replaced by O", "r²SCAN+rVV10": 4.64, "HSE06+D3(BJ)": 4.83, "rev-vdW-DF2": 4.49, "RPBE+D3(0)": 4.71}, {"member": "a trivacancy", "note": "In r²SCAN+rVV10 the cell's moment at the top isn't that of the empty sheet and the free gas, so the top and any rate assume that the spin changes freely on the way. The gas bonds to the opening on its way, so it may stay there, and block it or react further, instead of passing. The search met a minimum in which the gas has bonded to the sheet, 5.06 eV under the free gas in r²SCAN+rVV10, which includes any change in the sheet's own form. At the top the sheet's bonds are 0.14 Å longer in all than when it is empty. By a fit across our cases, that alone lowers RPBE+D3(0)'s value by about 0.1 eV, as the sheet isn't at its own lattice constant, so the spread here isn't that of the fully relaxed methods.", "r²SCAN+rVV10": 0.63, "HSE06+D3(BJ)": 0.83, "rev-vdW-DF2": 0.3, "RPBE+D3(0)": 0.65}, {"member": "a four-atom hole (one C and its three neighbours)", "note": "In r²SCAN+rVV10 the cell's moment at the top isn't that of the empty sheet and the free gas, so the top and any rate assume that the spin changes freely on the way. The search met a minimum in which the gas has broken, 2.19 eV under the free gas in r²SCAN+rVV10, which includes any change in the sheet's own form. The barrier to that wasn't calculated. Another proposed path gave no reliable top, and could be lower.", "r²SCAN+rVV10": 2.46, "HSE06+D3(BJ)": 2.76, "rev-vdW-DF2": 2.37, "RPBE+D3(0)": 2.72}, {"member": "a six-atom hole (one ring)", "note": "The gas bonds to the opening on its way, so it may stay there, and block it or react further, instead of passing. The search met a minimum in which the gas has bonded to the sheet, 3.31 eV under the free gas in r²SCAN+rVV10, which includes any change in the sheet's own form. Another proposed path gave no reliable top, and could be lower.", "r²SCAN+rVV10": 0.38, "HSE06+D3(BJ)": 0.49, "rev-vdW-DF2": 0.26, "RPBE+D3(0)": 0.41}, {"member": "a six-atom hole (one ring) whose 6 rim atoms are replaced by N", "note": "At the top the sheet's bonds are 0.10 Å shorter in all than when it is empty. By a fit across our cases, that alone raises RPBE+D3(0)'s value by about 0.1 eV, as the sheet isn't at its own lattice constant, so the spread here isn't that of the fully relaxed methods.", "r²SCAN+rVV10": 0.31, "HSE06+D3(BJ)": 0.34, "rev-vdW-DF2": 0.41, "RPBE+D3(0)": 0.5}, {"member": "a six-atom hole (one ring) whose 6 rim atoms are replaced by O", "note": "At the top the sheet's bonds are 0.07 Å shorter in all than when it is empty. By a fit across our cases, that alone raises RPBE+D3(0)'s value by about 0.1 eV, as the sheet isn't at its own lattice constant, so the spread here isn't that of the fully relaxed methods.", "r²SCAN+rVV10": 0.08, "HSE06+D3(BJ)": 0.144, "rev-vdW-DF2": 0.16, "RPBE+D3(0)": 0.239}, {"member": "a six-atom hole (one ring) whose 6 rim atoms each carry one H", "r²SCAN+rVV10": 1.83, "HSE06+D3(BJ)": 1.98, "rev-vdW-DF2": 1.8, "RPBE+D3(0)": 1.7}, {"member": "a ten-atom hole (two fused rings) whose 8 rim atoms each carry one H", "note": "At the top the sheet's bonds are 0.37 Å longer in all than when it is empty. By a fit across our cases, that alone lowers RPBE+D3(0)'s value by about 0.3 eV, as the sheet isn't at its own lattice constant, so the spread here isn't that of the fully relaxed methods.", "r²SCAN+rVV10": 0.237, "HSE06+D3(BJ)": 0.352, "rev-vdW-DF2": 0.194, "RPBE+D3(0)": -0.012}, {"member": "a 16-atom hole (four rings, fused as in pyrene) whose 10 rim atoms are replaced by O", "note": "In r²SCAN+rVV10 the path's images show no hump of over 0.02 eV, so no saddle was climbed."}], "agreement": {"margin": 0.05, "all methods": {"on_each_member's_sign": {"agree": 9, "disagree": 0, "too_close_to_tell": 1}, "on_each_pair's_order": {"agree": 40, "disagree": 3, "too_close_to_tell": 2}}, "HSE06+D3(BJ) against r²SCAN+rVV10": {"on_each_member's_sign": {"agree": 10, "disagree": 0}, "on_each_pair's_order": {"agree": 44, "disagree": 0, "too_close_to_tell": 1}, "mean_difference": 0.161, "mean_absolute_difference_as_percent_of_the_mean_size": 6.8, "mean_absolute_difference_in_changes_between_members_as_percent_of_their_mean_size": 3.6}, "rev-vdW-DF2 against r²SCAN+rVV10": {"on_each_member's_sign": {"agree": 10, "disagree": 0}, "on_each_pair's_order": {"agree": 41, "disagree": 2, "too_close_to_tell": 2}, "mean_difference": -0.159, "mean_absolute_difference_as_percent_of_the_mean_size": 8.3, "mean_absolute_difference_in_changes_between_members_as_percent_of_their_mean_size": 8.6}, "RPBE+D3(0) against r²SCAN+rVV10": {"on_each_member's_sign": {"agree": 9, "disagree": 0, "too_close_to_tell": 1}, "on_each_pair's_order": {"agree": 43, "disagree": 2}, "mean_difference": 0.039, "mean_absolute_difference_as_percent_of_the_mean_size": 5.5, "mean_absolute_difference_in_changes_between_members_as_percent_of_their_mean_size": 6.2}}}, {"quantity": "the lowest unbonded minimum that was found at the opening before any hump of the way through, from above, over the free gas and the empty sheet (negative where it binds), in eV", "methods_and_checks": ["Plane-wave PAW DFT in VASP 6.6.1, on a neutral, free-standing sheet. r²SCAN+rVV10 (in TaS₂ and NbS₂, rev-vdW-DF2) relaxed the minima and paths, which the learned potential PET-MAD-S 1.6 proposed, and the other functionals are single points at its structures. Energies are static, with no zero-point terms. This kind missed four of its five marks against measurements, in r²SCAN+rVV10, one of them only for want of two rates. The barriers out of bilayer silica's cage for Ar, Kr and Xe are 1% under, 11% over and 22% over those that we infer from release temperatures on Ru (Zhong et al., Adv. Funct. Mater. 29, 1806583), so their rise from Ar to Xe is 57% too steep. Ten wells on graphene are 19% deeper in all than values scaled from graphite's, and neon's twice as deep. Three wells' heights are within 4%. Of twelve measured limits on rates through perfect sheets, ten are met, and for two we have no rate. We found no measured barrier for a known vacancy, boundary or hole, so those are unchecked. The search can miss a lower path or minimum. Eight random cases were searched again, harder and from another seed: seven gave the same within 2 meV, and one a top 16% higher. In cells 1.8 times as large, three cases on graphene and h-BN had tops and wells within 7%. The other functionals are at the main one's lattice constant, so part of their spread is strain. In graphene and h-BN, RPBE gains about 0.8 eV for each Å by which the sheet's bonds lengthen in all, which can be most of a low barrier, and rev-vdW-DF2 a third of that. On the chalcogenides that turns the relaxations' noise into up to 0.01 eV, or all of helium's well. "], "members": [{"member": "no defect", "r²SCAN+rVV10": -0.121, "HSE06+D3(BJ)": -0.122, "rev-vdW-DF2": -0.117, "RPBE+D3(0)": -0.118}, {"member": "a divacancy", "r²SCAN+rVV10": -0.131, "HSE06+D3(BJ)": -0.123, "rev-vdW-DF2": -0.123, "RPBE+D3(0)": -0.111}, {"member": "a divacancy whose 4 rim atoms are replaced by N", "r²SCAN+rVV10": -0.174, "HSE06+D3(BJ)": -0.161, "rev-vdW-DF2": -0.16, "RPBE+D3(0)": -0.143}, {"member": "a divacancy whose 4 rim atoms are replaced by O", "r²SCAN+rVV10": -0.148, "HSE06+D3(BJ)": -0.131, "rev-vdW-DF2": -0.14, "RPBE+D3(0)": -0.123}, {"member": "a trivacancy", "r²SCAN+rVV10": -0.131, "HSE06+D3(BJ)": -0.124, "rev-vdW-DF2": -0.122, "RPBE+D3(0)": -0.11}, {"member": "a four-atom hole (one C and its three neighbours)", "r²SCAN+rVV10": -0.118, "HSE06+D3(BJ)": -0.11, "rev-vdW-DF2": -0.112, "RPBE+D3(0)": -0.098}, {"member": "a six-atom hole (one ring)", "r²SCAN+rVV10": -0.117, "HSE06+D3(BJ)": -0.133, "rev-vdW-DF2": -0.11, "RPBE+D3(0)": -0.112}, {"member": "a six-atom hole (one ring) whose 6 rim atoms are replaced by N", "r²SCAN+rVV10": -0.176, "HSE06+D3(BJ)": -0.174, "rev-vdW-DF2": -0.17, "RPBE+D3(0)": -0.161}, {"member": "a six-atom hole (one ring) whose 6 rim atoms are replaced by O", "r²SCAN+rVV10": -0.13, "HSE06+D3(BJ)": -0.134, "rev-vdW-DF2": -0.131, "RPBE+D3(0)": -0.128}, {"member": "a six-atom hole (one ring) whose 6 rim atoms each carry one H", "r²SCAN+rVV10": -0.156, "HSE06+D3(BJ)": -0.147, "rev-vdW-DF2": -0.136, "RPBE+D3(0)": -0.155}, {"member": "a ten-atom hole (two fused rings) whose 8 rim atoms each carry one H", "r²SCAN+rVV10": -0.125, "HSE06+D3(BJ)": -0.127, "rev-vdW-DF2": -0.112, "RPBE+D3(0)": -0.137}, {"member": "a 16-atom hole (four rings, fused as in pyrene) whose 10 rim atoms are replaced by O", "r²SCAN+rVV10": -0.113, "HSE06+D3(BJ)": -0.112, "rev-vdW-DF2": -0.103, "RPBE+D3(0)": -0.117}], "agreement": {"margin": 0.02, "all methods": {"on_each_member's_sign": {"agree": 12, "disagree": 0}, "on_each_pair's_order": {"agree": 18, "disagree": 0, "too_close_to_tell": 48}}, "HSE06+D3(BJ) against r²SCAN+rVV10": {"on_each_member's_sign": {"agree": 12, "disagree": 0}, "on_each_pair's_order": {"agree": 24, "disagree": 0, "too_close_to_tell": 42}, "mean_difference": 0.0035, "mean_absolute_difference_as_percent_of_the_mean_size": 5.4, "mean_absolute_difference_in_changes_between_members_as_percent_of_their_mean_size": 40.8}, "rev-vdW-DF2 against r²SCAN+rVV10": {"on_each_member's_sign": {"agree": 12, "disagree": 0}, "on_each_pair's_order": {"agree": 26, "disagree": 0, "too_close_to_tell": 40}, "mean_difference": 0.00867, "mean_absolute_difference_as_percent_of_the_mean_size": 6.5, "mean_absolute_difference_in_changes_between_members_as_percent_of_their_mean_size": 24.4}, "RPBE+D3(0) against r²SCAN+rVV10": {"on_each_member's_sign": {"agree": 12, "disagree": 0}, "on_each_pair's_order": {"agree": 23, "disagree": 0, "too_close_to_tell": 43}, "mean_difference": 0.0106, "mean_absolute_difference_as_percent_of_the_mean_size": 9.7, "mean_absolute_difference_in_changes_between_members_as_percent_of_their_mean_size": 63.0}}}]}